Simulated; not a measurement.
{"formula": "CaAl2SiO6", "space_group": "Cc", "property": "point defect", "of": {"defect": "N on O's site", "site": ["O", "4a", 0.3973, 0.0898, 0.634]}, "method": {"name": "r²SCAN supercell at one k-point, searched from several starting structures in PBEsol, relaxed in VASP, given its energies by single points in our DFT code, corrected for its size, and set against HSE06's band edges", "program": "VASP 6.6.1 for the supercells' structures, with our DFT code for their energies, our DFT code for the band edges and the permittivity, our DFT code for the search for higher spins, and pydefect 0.10.1 for the correction", "known_error": "Twenty-four acceptors' levels were 0.26 eV from measured ones on average, and mostly too deep; formation energies were 0.5 eV off for Schottky and Frenkel pairs, nearly all in halides, and a like calculation of neutral oxygen vacancies was 0.8 eV off. All those tests but the oxygen vacancies' had VASP's energies for the supercells, and not our DFT code's. For those energies the cells weren't relaxed again in our DFT code, which would usually change the energies only slightly. A capture's relaxation and emission peak are more sensitive to that."}, "notes": ["The remaining notes are on the crystal's structure and ground state.", "The gap in r²SCAN is typically 20 to 30% too narrow, by our tests."], "caution": "Some of these results are doubtful; see the notes after them.", "structure": {"cell": {"a": 9.631, "b": 8.631, "c": 5.268, "beta": 105.91}, "sites": [["Ca", "4a", 0, 0.1866, 0], ["Al", "4a", 0.0081, 0.4107, 0.5208], ["Al", "4a", 0.2972, 0.402, 0.9695], ["Si", "4a", 0.2223, 0.0963, 0.5418], ["O", "4a", 0.1065, 0.4266, 0.8833], ["O", "4a", 0.1402, 0.2576, 0.4626], ["O", "4a", 0.1626, 0.0111, 0.7714], ["O", "4a", 0.3737, 0.4742, 0.7329], ["O", "4a", 0.3719, 0.2226, 0.0802], ["O", "4a", 0.3973, 0.0898, 0.634]], "relaxed_in": "r²SCAN", "starting_structure": "a calculated one from the Materials Project"}, "values": {"host_band_gap_eV": 6.64, "stable_charges": null, "transition_levels": [{"charges": "+2/+1", "above_valence_band_eV": null, "below_conduction_band_eV": null}, {"charges": "+1/0", "above_valence_band_eV": 1.83, "below_conduction_band_eV": 4.82}, {"charges": "0/-1", "above_valence_band_eV": 2.19, "below_conduction_band_eV": 4.45}], "formation_energy_with_fermi_level_at_valence_band_top_eV": {"+2": -0.29, "+1": null, "0": 2.49, "-1": 4.68}, "formation_energy_with_fermi_level_in_mid_gap_eV": 1.35, "growth_for_these_energies": {"favours_the_defect": "most", "chemical_potentials_from_elements_at_0_K_eV": {"N": -1.03, "O": -4.03}, "in_equilibrium_with": ["the phases into which the crystal would decompose, in its place", "N₂ gas at 1000 K and 1 bar", "solid Al₂O₃ from the Materials Project", "solid AlN from the Materials Project"]}, "unpaired_electrons": {"+2": 1, "+1": null, "0": 1, "-1": 0}, "capture_of_a_carrier": {"charge_before": 0, "captures": "electron", "zero_phonon_line_eV": 4.45, "relaxation_energy_eV": 1.41, "mean_phonon_energy_meV": 82, "huang_rhys_factor": null, "classical_barrier_to_nonradiative_capture_eV": null, "emission_peak_if_radiative_eV": 3.04, "emission_width_at_300_K_eV": 0.84}}, "ground_state": {"method": "r²SCAN", "program": "our DFT code", "energy_above_hull_meV_per_atom": 56, "magnetic_order": "none"}, "notes_on_the_results": {"notes": ["Charges from +3 to −1 were calculated, in a supercell of 80 atoms whose images lie 9.6 Å apart. There, at one mean-value k-point, away from Γ, VASP relaxed 17 defect structures with PBEsol, and then, with r²SCAN, the best at each charge that the defect held. A relaxation stops, often at its first step in the second functional, once it is predicted to gain under 4 meV more in the first or 8 meV in the second, and that gain is counted. One that runs out of steps may have up to 50 meV left. The size correction (after Kumagai and Oba) uses a static permittivity of 8.5 to 9.5 by axis. Of three sites it is on the one that is lowest at a charge of −1, by 0.85 and 1.27 eV in PBEsol. Its other charges were started only there, and on another site its levels may differ. Of the six sites that O has, only three were calculated.", "Aligned by the mean electrostatic potential, HSE06's valence-band top lies 0.85 eV below r²SCAN's, and its conduction-band bottom 0.18 eV above r²SCAN's, whose gap is 5.62 eV with the supercell's settings. Unless it is said below, a deep level stays put while those edges move, so its depth changes by that edge's shift.", "The formation energies and levels are from single points in our DFT code with r²SCAN, at the same k-point, on the structures that VASP relaxed: the perfect cell's and the defect's at charges of +3, +2, +1, 0 and −1. The elements' energies are our DFT code's too, as the chemical potentials are. The structures, the spins, the orbitals that decide which states count and the relaxation that follows a capture are VASP's. So are r²SCAN's own gap and band edges above, and the energy by which the perfect crystal traps a carrier, which therefore compares only roughly with the energies here.", "At a charge of −1, it has 1 Si at 1.63 Å, 2 Al at 1.93 Å and 1 Ca at 2.30 Å, where O had 1 Si at 1.62 Å, 2 Al at 2.02 to 2.06 Å and 1 Ca at 2.36 Å. At a charge of 0, with one unpaired electron and 69% of the atoms' spin on one N, it has 1 Si at 1.70 Å, 2 Al at 2.00 Å and 1 Ca at 2.49 Å, where O had 1 Si at 1.62 Å, 2 Al at 2.02 to 2.06 Å and 1 Ca at 2.36 Å. At a charge of +1, it has 1 O at 1.57 Å, 1 Si at 1.70 Å, 1 Al at 1.90 Å and 1 Ca at 2.37 Å, where O had 1 Si at 1.62 Å, 2 Al at 2.02 to 2.06 Å and 1 Ca at 2.36 Å (of which 1 Al is now 2.95 Å away), and lies 0.7 Å off the site. At a charge of +2, with one unpaired electron and 87% of the atoms' spin on one N and one O, it has 1 O at 1.38 Å, 1 Si at 1.78 Å and 1 Al at 1.95 Å, where O had 1 Si at 1.62 Å, 2 Al at 2.02 to 2.06 Å and 1 Ca at 2.36 Å (of which 1 Ca is now 2.62 Å away and 1 Al is now 3.12 Å away), and lies 0.8 Å off the site.", "These energies put the crystal 56 meV per atom above its competing phases of other formulas, so it is taken as level with them, which narrows the chemical potentials' range or fixes them.", "Where a closed shell's last filled and first empty orbitals lay close in energy and were at least partly localised, our DFT code relaxed it in r²SCAN both without spin and as a triplet. For the charge of +3, where they lay 0.17 eV apart, the triplet puts a hole into the valence band, and so isn't counted as a state of the defect; its total energy is 0.29 eV lower than the closed shell's. With the true, wider gap the defect might hold such a triplet, so the spin at +3 is unsure in r²SCAN. No state with opposed spins and no net moment was sought.", "For the charge of +3 the higher spin is passed over only for how its spread carriers are counted. With the true, wider gap the defect might hold them otherwise than in r²SCAN, and that spin might then be the lower. So the energy at a charge of +3 turns on that, and isn't settled.", "At a charge of 0 the defect can capture an electron from the conduction-band bottom, which frees 4.45 eV. The atoms then move, by 1.5 amu^½ Å in mass-weighted distance, and give 1.41 eV to phonons, so the emission peaks at 3.04 eV. Of that relaxation, 0.47 eV is the correction for the cell's size, mostly for the ions' polarisation beyond it. The motion and its forces are only those within the cell. By the forces that set off that motion, the phonons' mean energy is 82 meV. That makes the band 0.80 eV wide at half its height in the cold, and 0.84 eV at 300 K. The classical barrier to capture and the Huang–Rhys factor are too sensitive to the small forces that were left on the initial structure to be given. Any error in HSE06's gap passes into these energies. Stiff modes rule the phonons' mean energy, so a Huang–Rhys factor made from it would be a lower bound. The electron is taken from its band's edge, though by this method it first traps itself in this crystal, by 0.59 eV, which would lower the zero-phonon line by as much. In our tests in GaN, this method's emission peaks were 0.15 to 0.9 eV too low.", "This method gives each carrier all of its band edge's move from r²SCAN to HSE06, or none of it, though a carrier may really take a part. Carriers that several atoms near the defect share are given none, which may leave the calculated state too low at a charge of +3 and +2. So the energy at a charge of +3 turns on that, and isn't settled.", "N₂ and O₂ are taken as no richer than at 1000 K and 1 bar, and all else is at 0 K. With the Fermi level near enough to the valence-band top, or less than 1.97 eV below the conduction-band bottom, its energy is below zero, so it would form until it had pushed the Fermi level back. No growth is in equilibrium with so unstable a crystal. Its own atoms' chemical potentials are on average 0.06 eV higher than those that are used, and one element's may be many times that, which would shift the formation energies, but not the levels.", "By this method, the last hole at a charge of +2 is bound hardly more deeply, if at all, than one that traps itself in the perfect crystal, which gains 1.09 eV with its self-interaction avoided. So it may belong or pass to the host, and that charge may not be stable. Only the nearest neighbours are listed, so longer bonds may be left out. HSE06 often makes so wide a gap too narrow, by a few tenths of an eV or, in the widest, by over 2 eV, so levels may lie further from one edge or both than is given, and one just inside the true gap may be missed. The edges' error also passes into the formation energies of charged states, and of those with a shallow or localised carrier.", "With two or more holes, this defect may have a lower structure than the search found, since the atoms around it can then bond or move in more ways than were tried. So the values that this is likeliest to change aren't given, and the others are for the structures that were found.", "The remaining notes are on the crystal's structure and ground state.", "Another structure of this formula, one from the Materials Project in space group C2, lies 36 meV per atom below the crystal."]}, "run_times": {"this_property": ["Our DFT code, r²SCAN single point (20 atoms, 45 k-points): 17 s on 4 vCPUs (Intel Xeon).", "Our DFT code, HSE06 single point with band energies (20 atoms, 30 k-points, bands at 1 k-point): 30 s on 16 vCPUs (AMD EPYC).", "Our DFT code, r²SCAN single point with band energies (20 atoms, 90 k-points, bands at 4 k-points): 17 s on 4 vCPUs (Intel Xeon).", "Our DFT code, r²SCAN DFPT Γ-point phonons, permittivity and Born charges with their ground state (20 atoms, 45 k-points, further k-points of its own for the field's response): 30 s on 16 vCPUs (AMD EPYC).", "pydefect, finite-size charge corrections, 21 runs: 1 to 3 s each on 4 vCPUs (AMD EPYC), summing to 47 s.", "Our DFT code, r²SCAN relaxation of a supercell's atoms, to compare its spins, 2 runs (80 atoms, 1 k-point): 55 s (3 steps) and 5.3 min (spin-polarised, 6 steps) on 4 vCPUs (Intel Xeon).", "Our DFT code, r²SCAN single point, 6 runs (80 atoms, 1 k-point): from 10 s to 41 s (spin-polarised) on 4 vCPUs (Intel Xeon), summing to 2.3 min.", "Its runs, timed or not, include those on the perfect crystal, and any on an element, but not those behind its hull of competing phases."]}}